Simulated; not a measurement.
{"about": "The threshold displacement energy is the least kinetic energy that one atom of a crystal has to be given for a defect to be left behind. It decides which ions and electrons damage the crystal in plasma etching, ion implantation and electron microscopy, and it depends strongly on the direction of the kick.", "case": "O, bonded to 2 Si, in Si2N2O (sinoite structure), kicked in one direction (random direction 2, along [−0.18 0.26 1], 61° from pointing at a bonded neighbour)", "series": ["Displacing O, bonded to 2 Si, in Si2N2O (sinoite structure), as the kick's direction (indexed in axes of about 8.9, 5.5 and 4.8 Å) changes", "Displacing an atom Z, bonded to 2 A, in crystals A2X2Z of the sinoite structure, with the kick's direction fixed (random direction 2, along [−0.18 0.26 1], 61° from pointing at a bonded neighbour), as the crystal changes"], "method": "Born–Oppenheimer molecular dynamics in r²SCAN, in VASP (plane waves to 400 eV, the PAW files Si_GW, N_GW_new, O_GW_new, the Γ point alone, no spin, and Gaussian smearing of 0.1 eV), in a cell of 200 atoms at the lattice constants of r²SCAN. One atom of the relaxed crystal is given the kick, and our own velocity Verlet integrator moves the atoms on VASP's forces. Friction on the half of the atoms that lie farthest from the kick stands in for the rest of the crystal. A trajectory ends once every atom is back on a site of its own element, though not necessarily its first one, or once the damage has stopped changing. What is left is then relaxed, and counts as damage if an atom is still out of place and the cell lies over 0.5 eV above the perfect one. The kick is raised in strides of 20%, or more while no atom gets far, and the first stride that leaves damage is halved. Where an atom first went over 1.8 bonds and came back, at under two thirds of the threshold, the kicks 9.5% on either side are tried too. In this direction the damage was watched three times as long as in others, since that of one kick had healed, or seemed to change, after the usual time.", "limits": "The nuclei are classical and start at rest, with no thermal or zero-point motion, which would blur the threshold. The electrons stay in their lowest state without spin, so excited states and doping play no part. The cell as a whole is neutral, though a vacancy and an interstitial in it can take opposite charges. Damage counts as lasting if it's still there at the end, however small the barrier to its healing, so much of it may not survive at room temperature. A stronger kick doesn't always leave more damage, and a narrow window of damage can be missed between the kicks that were tried, or below them.", "tests_of_the_method": "The cell's size, the friction and the rules for ending a trajectory were tested without DFT, on 180 thresholds in eight classical models of Si, diamond, SiC, GaN, CdTe, quartz and MgO, against longer runs in cells of about 4,000 atoms with no friction, and with the damage relaxed in both. Of the thresholds for any damage, 60% were the same and 86% within 20%, but 8% differed by over a factor of 1.5, and those for a vacancy and an interstitial did about as well. In the same models a search in steps of 9.5% found a lower window of damage in a tenth of the cases, a median 30% lower. The PAW files' errors at short range are from two free atoms' energy in r²SCAN, in VASP at 400 eV, less that with all electrons, in PySCF. Of 24 relaxed vacancy–interstitial pairs that were drawn at random (in Al2O3, AlN, GaAs, Ge, MgO, Si3N4, SiC, SiGe, SiO2), and run for 0.5 ps at about 250 K, 24 lasted. ", "lab_check": "In oxides this method missed its check against measurements. It sets r²SCAN's least threshold for a vacancy and an interstitial, over 10 to 16 directions, against one study's least threshold for each atom, as measured by irradiation with electrons: Al in Al2O3, 16.4 against 18 eV (−9%, Radiation Effects 74, 181 (1983)); O in Al2O3, 21.6 against 76 eV (−72%, Radiation Effects 74, 181 (1983)); O in MgO, 19.7 against 49 eV (−60%, J. Chem. Phys. 90, 807 (1989)). Other measurements for O in Al2O3 run from 40 to 90 eV. The median error is 60%, against a pass mark of 25%. Of the 3 pairs whose measured values differ by a factor of 1.5 or more, 3 are in the right order, against a mark of 80%, and the error in their log ratios is 81% of those ratios' size, against a mark of 50%. That is 3 of the 6 atoms that were planned, and the rest were left out for their cost and their little use in chips. Our damage may be among any element and has to last only a picosecond or less, whereas a measurement is put down to one element, and sees only defects that last far longer. The cause of the miss isn't known. These lowest pairs were each run for 0.5 ps at about 280 K and at 890 K. That of O in Al2O3 healed in one of its two runs, but the next lowest, at 23.7 eV, lasted, as did the other two.", "crystal_in_r²SCAN": {"name": "Si2N2O (sinoite structure)", "axes_in_which_directions_are_indexed_Å": {"a": [8.882, 0.0, 0.0], "b": [0.0, 5.493, 0.0], "c": [0.0, 0.0, 4.853]}, "volume_per_atom_Å³": 11.84, "masses_Da": {"Si": 28.08, "N": 14.01, "O": 16.0}, "shortest_distance_between_the_supercell's_images_Å": 14.3, "the_struck_atom's_bonds_Å": {"Si": [1.63, 1.63]}, "the_struck_atom's_Bader_charge": -1.63, "mean_Bader_charges": {"Si": 3.12, "N": -2.3, "O": -1.63}}, "direction": {"name": "random direction 2, along [−0.18 0.26 1], 61° from pointing at a bonded neighbour", "unit_vector": [-0.294, 0.265, 0.918], "atoms_near_its_line": [{"element": "Si", "ahead_Å": 0.79, "aside_Å": 1.42}, {"element": "N", "ahead_Å": 2.47, "aside_Å": 1.26}, {"element": "Si", "ahead_Å": 3.46, "aside_Å": 1.31}]}, "threshold_displacement_energy_in_r²SCAN": {"for_any_lasting_damage": {"eV": 19.7, "between_eV": [18.8, 20.6]}, "for_a_vacancy_and_an_interstitial": {"eV": 19.7, "between_eV": [18.8, 20.6]}, "about": "Each is the middle of the two kicks that it lies between. The second needs an empty site: one that is left over when as many sites as possible are each given an atom of their own, within 0.8 of their shortest bond, or 0.65 for an atom of another element that has a nearer site. In this open network, an atom with up to four neighbours also fills its first site while it keeps half of them, and has no bond to its own element. And a left-over site with up to four neighbours counts as empty only if the changes in all the atoms' coordination numbers, taken without sign and with 2 more for each bond between anions, add up to more than its own number of neighbours. Otherwise the network is taken to have only switched bonds. The second is usually sought up to three times the first, or 153 eV. The first also counts switched bonds and swapped atoms, if they cost over 0.5 eV. Either counts damage among any of the crystal's elements, and not only the struck one."}, "kicks_tried_in_r²SCAN": [{"kick_eV": 11.9, "outcome": "no damage: the crystal healed", "farthest_move_of_the_struck_atom_Å": 1.79, "most_kinetic_energy_of_another_atom_eV": 1.3, "fs": 66, "steps": 39, "drift_in_energy_as_percent_of_the_kick": 1.0}, {"kick_eV": 14.3, "outcome": "no damage: the crystal healed", "farthest_move_of_the_struck_atom_Å": 2.0, "most_kinetic_energy_of_another_atom_eV": 1.8, "fs": 73, "steps": 44, "drift_in_energy_as_percent_of_the_kick": 0.9}, {"kick_eV": 17.2, "outcome": "no damage: the crystal healed", "farthest_move_of_the_struck_atom_Å": 2.64, "most_kinetic_energy_of_another_atom_eV": 1.5, "fs": 283, "steps": 113, "drift_in_energy_as_percent_of_the_kick": 2.7}, {"kick_eV": 18.8, "outcome": "no damage: the crystal healed", "farthest_move_of_the_struck_atom_Å": 3.39, "most_kinetic_energy_of_another_atom_eV": 1.5, "fs": 421, "steps": 154, "drift_in_energy_as_percent_of_the_kick": -0.5}, {"kick_eV": 20.6, "outcome": "damage (empty sites: 1 O; atoms between sites or sharing one: 1 O)", "farthest_move_of_the_struck_atom_Å": 5.32, "most_kinetic_energy_of_another_atom_eV": 2.2, "stored_energy_eV": 7.44, "fs": 1021, "steps": 327, "drift_in_energy_as_percent_of_the_kick": 1.6}], "course_of_the_weakest_damaging_kick_in_r²SCAN": {"kick_eV": 20.6, "columns": ["fs", "the struck atom's distance from its site, Å", "its kinetic energy, eV", "the cell's potential energy, eV"], "rows": [[2.85, 0.45, 19.47, 1.13], [4.29, 0.66, 18.41, 2.13], [5.75, 0.88, 17.31, 3.11], [8.79, 1.29, 14.18, 5.85], [12.98, 1.78, 8.75, 10.43], [19.41, 2.34, 5.59, 12.35], [27.52, 2.97, 4.91, 12.1], [41.38, 3.79, 1.43, 16.84], [63.61, 4.19, 0.71, 13.3], [93.02, 4.87, 0.72, 14.48], [139.52, 5.16, 0.34, 14.21], [207.62, 4.27, 0.26, 12.69], [311.46, 3.52, 0.09, 12.05], [468.08, 2.65, 0.04, 9.9], [702.11, 2.84, 0.04, 8.88]], "highest_potential_energy": {"eV": 16.84, "as_percent_of_the_kick": 82, "fs": 41.4, "the_struck_atom's_distance_from_its_site_Å": 3.79}, "most_kinetic_energy_of_another_atom": {"element": "N", "eV": 2.25, "fs": 65.7}, "closest_approaches_Å": {"N–N": 2.46, "N–O": 1.37, "N–Si": 1.56, "O–O": 1.34, "O–Si": 1.46, "Si–Si": 2.21}, "error_of_the_PAW_files_for_two_free_atoms_that_close_as_percent_of_the_kick": {"N–O": 0.2, "N–Si": 0.1, "O–O": 0.2, "O–Si": 0.4}}, "what_it_leaves_in_r²SCAN": {"kick_eV": 20.6, "the_struck_atom_ends": "between sites, 2.9 Å from its start", "empty_sites": [{"element": "O", "from_the_struck_atom's_site_Å": 0.0}], "atoms_out_of_place": 1, "those_atoms": [{"atom": "the struck O (number 8)", "moved_Å": 2.85, "nearest_site": "N", "from_that_site_Å": 1.42, "from_the_nearest_empty_site_or_its_periodic_image_Å": 2.85, "neighbours_Å": [["N", 1.5], ["Si", 1.8]]}], "atoms_that_took_a_like_atom's_site": 0, "stored_energy_eV": 7.44, "stored_as_percent_of_the_kick": 36}, "energies_by_method": {"about": "Single points in VASP, without spin, on the r²SCAN structures from the kick of 20.6 eV, each less the perfect cell's energy in the same method. They show how far the methods agree on the energies behind the threshold, and aren't thresholds themselves.", "potential_energy_of_its_highest_frame": {"r²SCAN": {"eV": 16.84}, "PBEsol": {"eV": 15.39, "percent_over_r²SCAN": -8.6}, "RPBE": {"eV": 15.53, "percent_over_r²SCAN": -7.8}, "HSE06": {"eV": 17.09, "percent_over_r²SCAN": 1.5}, "with_other_settings": {"r²SCAN on four k-points": {"eV": 16.85, "percent_over_r²SCAN": 0.0}}, "the_methods_agree_on_its_sign": true}, "energy_stored_in_the_relaxed_damage": {"r²SCAN": {"eV": 7.44}, "PBEsol": {"eV": 6.71, "percent_over_r²SCAN": -9.8}, "RPBE": {"eV": 6.67, "percent_over_r²SCAN": -10.3}, "HSE06": {"eV": 7.4, "percent_over_r²SCAN": -0.6}, "with_other_settings": {"r²SCAN on four k-points": {"eV": 7.44, "percent_over_r²SCAN": 0.0}}, "the_methods_agree_on_its_sign": true}, "spin": "In r²SCAN, a start from parallel moments on the atoms around the damage finds no lower state with spin."}, "projectiles_from_r²SCAN's_threshold_for_any_damage": {"about": "The least energy with which each could hand a free atom of this element 19.7 eV, in one head-on collision. These aren't a real ion's thresholds: it loses energy on its way in and pushes on several atoms at once, but in a compound can hand on more by way of another element's atom.", "ions_eV": {"H": 88.3, "He": 30.8, "B": 20.5, "F": 19.8, "Ar": 24.1, "As": 34.0, "Xe": 50.9}, "electron_keV": 128.0}, "structures": {"about": "Lengths are in Å, positions are Cartesian, and atoms are counted from 0.", "primitive_cell": {"symbols": ["Si", "Si", "Si", "Si", "N", "N", "N", "N", "O", "O"], "cell": [[4.4412, -2.7465, 0.0], [4.4412, 2.7465, 0.0], [0.0, 0.0, 4.8528]], "positions": [[1.5688, -0.8306, 0.0012], [7.3137, 0.8306, 2.4276], [7.3137, -0.8306, 0.0012], [1.5688, 0.8306, 2.4276], [1.9322, -0.6825, 1.6759], [6.9502, 0.6825, 4.1023], [6.9502, -0.6825, 1.6759], [1.9322, 0.6825, 4.1023], [4.4412, 1.5741, 4.5989], [4.4412, -1.5741, 2.1725]]}, "struck_atom_of_the_primitive_cell": 8, "supercell_in_primitive_vectors": [[2, 0, 2], [-2, -1, 1], [2, -2, -2]], "struck_atom_of_the_supercell": {"number": 8, "starts_at": [-4.442, 1.572, 9.448]}, "supercell_after_the_kick_of_20.6_eV": {"symbols": ["Si", "Si", "Si", "Si", "N", "N", "N", "N", "O", "O", "Si", "Si", "Si", "Si", "N", "N", "N", "N", "O", "O", "Si", "Si", "Si", "Si", "N", "N", "N", "N", "O", "O", "Si", "Si", "Si", "Si", "N", "N", "N", "N", "O", "O", "Si", "Si", "Si", "Si", "N", "N", "N", "N", "O", "O", "Si", "Si", "Si", "Si", "N", "N", "N", "N", "O", "O", "Si", "Si", "Si", "Si", "N", "N", "N", "N", "O", "O", "Si", "Si", "Si", "Si", "N", "N", "N", "N", "O", "O", "Si", "Si", "Si", "Si", "N", "N", "N", "N", "O", "O", "Si", "Si", "Si", "Si", "N", "N", "N", "N", "O", "O", "Si", "Si", "Si", "Si", "N", "N", "N", "N", "O", "O", "Si", "Si", "Si", "Si", "N", "N", "N", "N", "O", "O", "Si", "Si", "Si", "Si", "N", "N", "N", "N", "O", "O", "Si", "Si", "Si", "Si", "N", "N", "N", "N", "O", "O", "Si", "Si", "Si", "Si", "N", "N", "N", "N", "O", "O", "Si", "Si", "Si", "Si", "N", "N", "N", "N", "O", "O", "Si", "Si", "Si", "Si", "N", "N", "N", "N", "O", "O", "Si", "Si", "Si", "Si", "N", "N", "N", "N", "O", "O", "Si", "Si", "Si", "Si", "N", "N", "N", "N", "O", "O", "Si", "Si", "Si", "Si", "N", "N", "N", "N", "O", "O"], "cell": [[8.8825, -5.4931, 9.7056], [-13.3237, 2.7465, 4.8528], [0.0, -10.9861, -9.7056]], "positions": [[-7.32, -0.83, 4.85], [-1.63, 0.83, 7.3], [-1.56, -0.83, 4.87], [-7.24, 0.83, 7.29], [-6.94, -0.69, 6.52], [-2.13, 0.68, 8.95], [-1.95, -0.69, 6.54], [-6.72, 0.67, 8.93], [-5.44, 1.26, 12.1], [-4.44, -1.6, 7.0], [-7.29, -6.33, -0.03], [-1.55, -4.67, 2.43], [-1.59, -6.35, 0.0], [-7.33, -4.65, 2.42], [-6.95, -6.16, 1.65], [-1.93, -4.82, 4.1], [-1.91, -6.19, 1.68], [-6.94, -4.83, 4.09], [-4.44, -3.92, 4.6], [-4.42, -6.99, 2.2], [-2.87, -3.59, 0.01], [2.91, -1.91, 2.44], [2.87, -3.58, 0.0], [-2.87, -1.93, 2.44], [-2.5, -3.44, 1.68], [2.51, -2.05, 4.1], [2.54, -3.42, 1.68], [-2.5, -2.07, 4.11], [0.01, -1.17, 4.63], [0.02, -4.3, 2.2], [-2.87, -3.58, 4.86], [2.96, -1.89, 7.29], [2.92, -3.55, 4.85], [-2.88, -1.93, 7.28], [-2.5, -3.44, 6.53], [2.51, -2.06, 8.95], [2.58, -3.42, 6.53], [-2.53, -2.08, 8.96], [-0.05, -1.09, 9.42], [0.02, -4.28, 7.01], [-2.88, -3.6, 9.7], [2.85, -1.91, 12.12], [2.85, -3.58, 9.71], [-2.89, -1.93, 12.14], [-2.52, -3.44, 11.38], [2.49, -2.06, 13.8], [2.49, -3.42, 11.38], [-2.51, -2.07, 13.81], [-0.02, -1.17, 14.28], [-0.01, -4.31, 11.88], [1.57, -0.83, 0.01], [7.33, 0.86, 2.37], [7.32, -0.83, -0.03], [1.58, 0.83, 2.43], [1.97, -0.68, 1.68], [7.02, 0.7, 4.06], [6.99, -0.67, 1.65], [1.94, 0.69, 4.11], [4.46, 1.55, 4.59], [4.5, -1.56, 2.26], [-2.88, -9.07, -4.86], [2.85, -7.41, -2.42], [2.89, -9.08, -4.85], [-2.88, -7.4, -2.44], [-2.54, -8.92, -3.18], [2.49, -7.55, -0.75], [2.49, -8.92, -3.18], [-2.59, -7.56, -0.75], [-0.02, -6.7, -0.28], [-0.04, -9.84, -2.6], [-3.1, -9.05, 0.01], [2.86, -7.41, 2.42], [2.86, -9.07, 0.0], [-2.86, -7.4, 2.44], [-2.58, -8.92, 1.66], [2.52, -7.55, 4.1], [2.48, -8.92, 1.67], [-2.5, -7.57, 4.11], [0.02, -6.65, 4.58], [-0.05, -9.8, 2.16], [-2.87, -9.07, 4.88], [2.88, -7.4, 7.27], [2.87, -9.07, 4.84], [-2.86, -7.41, 7.29], [-2.47, -8.91, 6.54], [2.51, -7.55, 8.95], [2.52, -8.92, 6.52], [-2.52, -7.55, 8.96], [0.0, -6.69, 9.44], [0.01, -9.8, 7.03], [1.57, -6.33, -4.85], [7.31, -4.66, -2.43], [7.31, -6.32, -4.86], [1.56, -4.66, -2.42], [1.91, -6.18, -3.17], [6.94, -4.82, -0.76], [6.94, -6.17, -3.19], [1.91, -4.81, -0.74], [4.44, -3.93, -0.26], [4.42, -7.06, -2.68], [1.54, -6.33, 0.0], [7.31, -4.68, 2.42], [7.31, -6.33, -0.01], [1.59, -4.65, 2.43], [1.92, -6.17, 1.68], [6.97, -4.83, 4.1], [6.94, -6.19, 1.67], [1.99, -4.8, 4.11], [4.5, -3.8, 4.52], [4.44, -7.09, 2.15], [1.59, -6.31, 4.85], [7.3, -4.69, 7.29], [7.32, -6.35, 4.85], [1.6, -4.64, 7.27], [1.94, -6.16, 6.52], [6.93, -4.82, 8.97], [6.97, -6.21, 6.53], [1.91, -4.8, 8.95], [4.41, -4.0, 9.47], [4.45, -7.05, 7.03], [1.56, -6.32, 9.7], [7.32, -4.67, 12.15], [7.31, -6.33, 9.72], [1.56, -4.66, 12.13], [1.93, -6.17, 11.37], [6.96, -4.81, 13.82], [6.95, -6.19, 11.39], [1.92, -4.81, 13.8], [4.44, -3.93, 14.25], [4.44, -7.08, 11.89], [6.08, -3.55, 4.85], [11.7, -1.91, 7.26], [11.69, -3.56, 4.85], [6.14, -1.96, 7.33], [6.34, -3.48, 6.53], [11.36, -2.06, 8.95], [11.35, -3.43, 6.53], [6.26, -2.08, 9.06], [8.88, -1.19, 9.61], [8.87, -4.34, 7.05], [1.58, -11.81, -4.84], [7.34, -10.06, -2.41], [7.61, -11.78, -4.97], [1.55, -10.16, -2.42], [1.97, -11.66, -3.17], [6.94, -10.33, -0.77], [7.02, -11.57, -3.29], [1.93, -10.3, -0.75], [4.43, -9.41, -0.25], [4.55, -12.54, -2.65], [1.54, -11.81, -0.01], [7.32, -10.17, 2.43], [7.3, -11.85, 0.01], [1.53, -10.15, 2.41], [1.89, -11.67, 1.67], [6.97, -10.3, 4.11], [6.92, -11.66, 1.69], [1.9, -10.29, 4.09], [4.44, -9.44, 4.57], [4.42, -12.55, 2.18], [1.55, -11.81, 4.83], [7.32, -10.16, 7.28], [7.33, -11.82, 4.85], [1.58, -10.14, 7.27], [1.92, -11.66, 6.5], [6.94, -10.32, 8.96], [6.99, -11.68, 6.53], [1.94, -10.3, 8.94], [4.44, -9.42, 9.46], [4.45, -12.51, 6.96], [6.01, -9.08, 0.0], [11.78, -7.41, 2.43], [11.77, -9.07, 0.01], [6.01, -7.42, 2.42], [6.39, -8.93, 1.67], [11.42, -7.56, 4.1], [11.42, -8.92, 1.68], [6.36, -7.57, 4.1], [8.88, -6.71, 4.58], [8.9, -9.83, 2.16], [6.0, -9.09, 4.85], [11.75, -7.41, 7.28], [11.76, -9.08, 4.86], [6.01, -7.43, 7.28], [6.35, -8.94, 6.53], [11.39, -7.56, 8.96], [11.4, -8.93, 6.53], [6.38, -7.57, 8.96], [8.88, -6.66, 9.47], [8.88, -9.78, 7.04], [5.96, -14.59, 0.04], [11.77, -12.9, 2.44], [11.74, -14.56, -0.01], [5.99, -12.9, 2.43], [6.35, -14.44, 1.71], [11.42, -13.05, 4.11], [11.4, -14.41, 1.68], [6.37, -13.05, 4.11], [8.89, -12.19, 4.57], [8.89, -15.33, 2.18]]}}, "run_times": ["r²SCAN relaxation of the crystal's own cell in VASP (10 atoms): 422 s on 16 vCPUs (Intel Xeon).", "r²SCAN relaxation in VASP (200 atoms): 617 s on 32 vCPUs (Intel Xeon).", "a leg of a r²SCAN trajectory in VASP, 16 runs (200 atoms): 404 to 3,705 s each on 32 vCPUs (AMD EPYC, Intel Xeon).", "r²SCAN relaxation after a trajectory, in VASP (200 atoms): 486 s on 32 vCPUs (AMD EPYC).", "single points in VASP (r²SCAN, PBEsol, RPBE), 3 runs (200 atoms): 308 to 401 s each on 32 vCPUs (AMD EPYC, Intel Xeon).", "single point in VASP (r²SCAN), 4 runs (200 atoms): 312 to 1,000 s each on 32 vCPUs (AMD EPYC, Intel Xeon).", "single points in VASP (r²SCAN, HSE06), 3 runs (200 atoms): 1,521 to 1,683 s each on 32 vCPUs (AMD EPYC, Intel Xeon).", "r²SCAN single point in VASP, with Bader's charges by critic2 (200 atoms): 233 s on 32 vCPUs (AMD EPYC)."]}